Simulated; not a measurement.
{"material": "monolayer SnS on Cu₃Au(111)", "family": "contacts to monolayer semiconductors", "design": {"channel": "SnS", "contact": "Cu3Au", "face": null}, "system": "monolayer SnS on Cu₃Au(111)", "channel": "SnS", "contact": "Cu₃Au", "contact_structure": "L1₂", "contact_face": "(111)", "method": "One unstrained sheet on a slab of the contact, relaxed in r²SCAN+rVV10 by our DFT code, with 0.1 eV of Gaussian smearing, from a structure that the learned potential PET-MAD had chosen and relaxed. The free sheet's HSE06 band edges, with spin–orbit shifts from r²SCAN in VASP, are placed by the electrostatic potential at the sheet's innermost atoms. The values are the cells' weighted mean.", "check_against_measurements": {"summary": "Against published spectra of 18 monolayers on clean conductors (such as those of Bruix et al.), hole barriers were 0.20 eV off (root mean square, and 0.64 at worst), and the change from one channel to another 0.13 eV off, while three monolayer transistors' electron barriers (Xing et al. and Liu et al.) were 0.16 to 0.63 eV under the calculated ones. The change from one contact to another is much less sure: in those spectra it was 0.23 eV off, no better than predicting no change (0.20), and in devices, mostly of thicker flakes that were calculated as one sheet, it was 0.34 eV off against 0.42, a gain that rests on one laboratory's series, with only 5 of 14 large calculated changes measured at half their size or more. One more measured contact gave no result, as its relaxation didn't settle. A later comparison, with one spectrum each of MoSSe, WSSe, PtTe₂, phosphorene, arsenene and PbI₂ (such as that of Sakano et al.), was worse: their hole barriers were 0.38 eV off (0.73 for phosphorene), and a change of channel 0.41 eV, against 0.73 for predicting none. Beyond those, only the dichalcogenides of Mo and W, PtSe₂, InSe and GaSe were compared. The other properties, the metallic compounds and most of the other contacts weren't.", "properties": {"electron barrier": {"bar": "missed, with an error of 0.23 eV in a change of contact in spectra, against 0.20 for predicting no change, though it met the bar in devices and, over all the spectra, for a change of channel", "least_change_taken_as_resolved": "0.45 eV"}, "hole barrier": {"bar": "missed, with an error of 0.23 eV in a change of contact in spectra, against 0.20 for predicting no change, though it met the bar in devices and, over all the spectra, for a change of channel", "least_change_taken_as_resolved": "0.45 eV"}}, "failed": {"a barrier's change between two contacts, against spectra": "an error in a change of 0.23 eV, against a bar of 0.40 and 0.20 for predicting no change, though it beat that against devices"}}, "limits": "This is an ideal, clean and static contact to an undoped sheet, unlike a metal that is evaporated straight onto one. The free sheet's edges are moved rigidly, which leaves out the contact's screening of the gap and the mixing of their states. Barriers read from transistors can be far lower. Only pure Fe, Co and Ni have spin, and no charge density wave is looked for, though a contact's free top layer can relax into one. The sheet can shift one thin slab's work function by up to about 0.3 eV.", "caution": "Some of these results are doubtful; see the notes after them.", "definitions": "The electron barrier is the sheet's conduction edge less the Fermi level, and the hole barrier the Fermi level less its valence edge. The spacing is between the two facing planes of atoms. The work of separation parts the two without letting either relax.", "free_sheet": {"structure": "puckered", "lattice_A": [3.959, 4.351], "ionisation_energy_eV": 5.134, "electron_affinity_eV": 2.996}, "values": {"electron_barrier_eV": 1.036, "hole_barrier_eV": 1.102, "work_function_of_slab_underside_eV": 5.088, "vacuum_level_change_on_adding_sheet_eV": -0.863, "rigid_work_of_separation_J_per_m2": 0.927, "spacing_between_outer_planes_A": 2.583}, "cells": [{"contact_thickness": "5 planes", "contact_strains": [0.0043, -0.0443], "area_A2": 68.9, "weight": 0.5, "values": {"electron_barrier_eV": 1.031, "hole_barrier_eV": 1.107, "work_function_of_slab_underside_eV": 5.088, "vacuum_level_change_on_adding_sheet_eV": -0.866, "rigid_work_of_separation_J_per_m2": 0.93, "spacing_between_outer_planes_A": 2.577}, "largest_force_eV_per_A": 0.009, "structure_from_learned_potential": {"cell_A": [[0.0, 8.701, 0.0], [-7.919, -4.351, 0.0], [0.0, 0.0, 28.472]], "symbols": ["Sn", "Sn", "S", "S", "Sn", "Sn", "S", "S", "Sn", "Sn", "S", "S", "Sn", "Sn", "S", "S", "Au", "Au", "Au", "Cu", "Cu", "Cu", "Cu", "Cu", "Cu", "Cu", "Cu", "Cu", "Au", "Au", "Au", "Cu", "Cu", "Cu", "Cu", "Cu", "Cu", "Cu", "Cu", "Cu", "Au", "Au", "Au", "Cu", "Cu", "Cu", "Cu", "Cu", "Cu", "Cu", "Cu", "Cu", "Au", "Au", "Au", "Cu", "Cu", "Cu", "Cu", "Cu", "Cu", "Cu", "Cu", "Cu", "Au", "Au", "Au", "Cu", "Cu", "Cu", "Cu", "Cu", "Cu", "Cu", "Cu", "Cu"], "positions_A": [[-5.276, 6.162, 18.343], [-3.316, 8.484, 21.372], [-5.279, 6.771, 20.914], [-3.284, 8.898, 18.788], [-5.283, 10.627, 18.339], [-3.313, 12.796, 21.467], [-5.278, 11.085, 20.962], [-3.287, 13.213, 18.913], [-1.338, 6.248, 18.443], [0.672, 8.446, 21.472], [-1.32, 6.753, 21.019], [0.651, 8.861, 18.918], [-1.298, 10.59, 18.436], [0.668, 12.829, 21.376], [-1.319, 11.098, 21.013], [0.64, 13.251, 18.796], [0.003, 0.054, 15.889], [-2.644, 4.403, 15.892], [-5.28, 0.051, 15.89], [-5.281, 4.414, 15.831], [-7.908, 0.07, 15.878], [-2.652, 0.069, 15.879], [-6.617, 2.222, 15.853], [-1.351, 2.221, 15.868], [-4.014, -2.15, 15.852], [-3.945, 2.222, 15.851], [-6.548, -2.148, 15.857], [-1.294, 6.573, 15.872], [-5.279, 2.9, 13.678], [0.0, 2.9, 13.678], [-2.64, -1.45, 13.678], [-2.64, 2.9, 13.69], [-5.279, -1.45, 13.69], [-7.919, 2.9, 13.69], [-3.959, 0.725, 13.69], [-6.599, 5.076, 13.69], [-1.32, 5.076, 13.69], [-1.32, 0.725, 13.69], [-3.959, 5.076, 13.69], [-6.599, 0.725, 13.69], [-2.64, 1.45, 11.487], [-5.279, -2.9, 11.487], [0.0, 5.801, 11.487], [0.0, 1.45, 11.495], [-2.64, 5.801, 11.495], [-5.279, 1.45, 11.495], [-1.32, 7.976, 11.495], [-3.959, 3.626, 11.495], [-6.599, -0.725, 11.495], [-6.599, 3.626, 11.495], [-1.32, 3.626, 11.495], [-3.959, -0.725, 11.495], [0.0, 8.701, 9.328], [-2.64, 4.351, 9.328], [-5.279, 0.0, 9.328], [-5.279, 4.351, 9.276], [0.0, 4.351, 9.276], [-2.64, 0.0, 9.276], [-6.599, 2.175, 9.276], [-1.32, 2.175, 9.276], [-3.959, -2.175, 9.276], [-3.959, 2.175, 9.276], [-6.599, -2.175, 9.276], [-1.32, 6.526, 9.276], [-5.279, 2.9, 7.0], [0.0, 2.9, 7.0], [-2.64, -1.45, 7.0], [-2.64, 2.9, 7.138], [-5.279, -1.45, 7.138], [0.0, 7.251, 7.138], [-3.959, 0.725, 7.138], [-6.599, -3.626, 7.138], [-1.32, 5.076, 7.138], [-1.32, 0.725, 7.138], [-3.959, 5.076, 7.138], [-6.599, 0.725, 7.138]]}, "structure_after_dft": {"cell_A": [[0.0, 8.701, 0.0], [-7.919, -4.351, 0.0], [0.0, 0.0, 28.472]], "symbols": ["Sn", "Sn", "S", "S", "Sn", "Sn", "S", "S", "Sn", "Sn", "S", "S", "Sn", "Sn", "S", "S", "Au", "Au", "Au", "Cu", "Cu", "Cu", "Cu", "Cu", "Cu", "Cu", "Cu", "Cu", "Au", "Au", "Au", "Cu", "Cu", "Cu", "Cu", "Cu", "Cu", "Cu", "Cu", "Cu", "Au", "Au", "Au", "Cu", "Cu", "Cu", "Cu", "Cu", "Cu", "Cu", "Cu", "Cu", "Au", "Au", "Au", "Cu", "Cu", "Cu", "Cu", "Cu", "Cu", "Cu", "Cu", "Cu", "Au", "Au", "Au", "Cu", "Cu", "Cu", "Cu", "Cu", "Cu", "Cu", "Cu", "Cu"], "positions_A": [[-5.279, 6.179, 18.377], [-3.304, 8.472, 21.414], [-5.278, 6.763, 20.942], [-3.281, 8.898, 18.838], [-5.278, 10.597, 18.355], [-3.319, 12.782, 21.481], [-5.279, 11.068, 20.974], [-3.29, 13.224, 18.922], [-1.332, 6.262, 18.447], [0.678, 8.432, 21.481], [-1.315, 6.743, 21.035], [0.651, 8.876, 18.922], [-1.308, 10.615, 18.451], [0.666, 12.824, 21.412], [-1.322, 11.094, 21.035], [0.642, 13.246, 18.836], [0.012, 0.081, 15.87], [-2.644, 4.432, 15.87], [-5.276, 0.083, 15.851], [-5.276, 4.447, 15.783], [-7.91, 0.096, 15.823], [-2.644, 0.097, 15.822], [-6.615, 2.248, 15.819], [-1.347, 2.243, 15.839], [-4.004, -2.115, 15.819], [-3.939, 2.248, 15.819], [-6.547, -2.116, 15.816], [-1.288, 6.594, 15.836], [-5.279, 2.9, 13.659], [0.0, 2.9, 13.659], [-2.64, -1.45, 13.659], [-2.64, 2.9, 13.662], [-5.279, -1.45, 13.662], [-7.919, 2.9, 13.662], [-3.959, 0.725, 13.662], [-6.599, 5.076, 13.662], [-1.32, 5.076, 13.662], [-1.32, 0.725, 13.662], [-3.959, 5.076, 13.662], [-6.599, 0.725, 13.662], [-2.64, 1.45, 11.475], [-5.279, -2.9, 11.475], [0.0, 5.801, 11.475], [0.0, 1.45, 11.486], [-2.64, 5.801, 11.486], [-5.279, 1.45, 11.486], [-1.32, 7.976, 11.486], [-3.959, 3.626, 11.486], [-6.599, -0.725, 11.486], [-6.599, 3.626, 11.486], [-1.32, 3.626, 11.486], [-3.959, -0.725, 11.486], [0.0, 8.701, 9.329], [-2.64, 4.351, 9.329], [-5.279, 0.0, 9.329], [-5.279, 4.351, 9.288], [0.0, 4.351, 9.288], [-2.64, 0.0, 9.288], [-6.599, 2.175, 9.288], [-1.32, 2.175, 9.288], [-3.959, -2.175, 9.288], [-3.959, 2.175, 9.288], [-6.599, -2.175, 9.288], [-1.32, 6.526, 9.288], [-5.279, 2.9, 7.058], [0.0, 2.9, 7.058], [-2.64, -1.45, 7.058], [-2.64, 2.9, 7.154], [-5.279, -1.45, 7.154], [0.0, 7.251, 7.154], [-3.959, 0.725, 7.154], [-6.599, -3.626, 7.154], [-1.32, 5.076, 7.154], [-1.32, 0.725, 7.154], [-3.959, 5.076, 7.154], [-6.599, 0.725, 7.154]]}}, {"contact_thickness": "6 planes", "contact_strains": [0.0043, -0.0443], "area_A2": 68.9, "weight": 0.5, "values": {"electron_barrier_eV": 1.041, "hole_barrier_eV": 1.097, "work_function_of_slab_underside_eV": 5.088, "vacuum_level_change_on_adding_sheet_eV": -0.86, "rigid_work_of_separation_J_per_m2": 0.925, "spacing_between_outer_planes_A": 2.589}, "largest_force_eV_per_A": 0.039, "structure_from_learned_potential": {"cell_A": [[0.0, 8.701, 0.0], [-7.919, -4.351, 0.0], [0.0, 0.0, 30.676]], "symbols": ["Sn", "Sn", "S", "S", "Sn", "Sn", "S", "S", "Sn", "Sn", "S", "S", "Sn", "Sn", "S", "S", "Au", "Au", "Au", "Cu", "Cu", "Cu", "Cu", "Cu", "Cu", "Cu", "Cu", "Cu", "Au", "Au", "Au", "Cu", "Cu", "Cu", "Cu", "Cu", "Cu", "Cu", "Cu", "Cu", "Au", "Au", "Au", "Cu", "Cu", "Cu", "Cu", "Cu", "Cu", "Cu", "Cu", "Cu", "Au", "Au", "Au", "Cu", "Cu", "Cu", "Cu", "Cu", "Cu", "Cu", "Cu", "Cu", "Au", "Au", "Au", "Cu", "Cu", "Cu", "Cu", "Cu", "Cu", "Cu", "Cu", "Cu", "Au", "Au", "Au", "Cu", "Cu", "Cu", "Cu", "Cu", "Cu", "Cu", "Cu", "Cu"], "positions_A": [[-3.947, 6.249, 20.64], [-1.985, 8.502, 23.579], [-3.972, 6.768, 23.214], [-2.011, 8.91, 20.997], [-3.995, 10.605, 20.641], [-1.98, 12.802, 23.676], [-3.973, 11.118, 23.216], [-1.996, 13.229, 21.125], [-0.013, 6.186, 20.552], [1.951, 8.503, 23.58], [-0.013, 6.794, 23.122], [1.986, 8.908, 20.998], [-0.012, 10.631, 20.534], [1.947, 12.806, 23.672], [-0.012, 11.09, 23.158], [1.971, 13.232, 21.12], [0.003, 0.053, 18.096], [-2.635, 4.407, 18.095], [-5.281, 0.056, 18.095], [-5.289, 4.422, 18.074], [-7.918, 0.062, 18.032], [-2.628, 0.072, 18.076], [-6.653, 2.203, 18.056], [-1.337, 2.224, 18.053], [-3.987, -2.126, 18.072], [-3.934, 2.226, 18.072], [-6.581, -2.126, 18.052], [-1.266, 6.555, 18.06], [-5.279, 2.9, 15.874], [0.0, 2.9, 15.874], [-2.64, -1.45, 15.874], [-2.64, 2.9, 15.895], [-5.279, -1.45, 15.895], [-7.919, 2.9, 15.895], [-3.959, 0.725, 15.895], [-6.599, 5.076, 15.895], [-1.32, 5.076, 15.895], [-1.32, 0.725, 15.895], [-3.959, 5.076, 15.895], [-6.599, 0.725, 15.895], [-2.64, 1.45, 13.695], [-5.279, -2.9, 13.695], [0.0, 5.801, 13.695], [0.0, 1.45, 13.69], [-2.64, 5.801, 13.69], [-5.279, 1.45, 13.69], [-1.32, 7.976, 13.69], [-3.959, 3.626, 13.69], [-6.599, -0.725, 13.69], [-6.599, 3.626, 13.69], [-1.32, 3.626, 13.69], [-3.959, -0.725, 13.69], [0.0, 8.701, 11.489], [-2.64, 4.351, 11.489], [-5.279, 0.0, 11.489], [-5.279, 4.351, 11.499], [0.0, 4.351, 11.499], [-2.64, 0.0, 11.499], [-6.599, 2.175, 11.499], [-1.32, 2.175, 11.499], [-3.959, -2.175, 11.499], [-3.959, 2.175, 11.499], [-6.599, -2.175, 11.499], [-1.32, 6.526, 11.499], [-5.279, 2.9, 9.332], [0.0, 2.9, 9.332], [-2.64, -1.45, 9.332], [-2.64, 2.9, 9.276], [-5.279, -1.45, 9.276], [0.0, 7.251, 9.276], [-3.959, 0.725, 9.276], [-6.599, -3.626, 9.276], [-1.32, 5.076, 9.276], [-1.32, 0.725, 9.276], [-3.959, 5.076, 9.276], [-6.599, 0.725, 9.276], [-2.64, 1.45, 7.0], [-5.279, 5.801, 7.0], [0.0, 5.801, 7.0], [0.0, 1.45, 7.14], [-2.64, 5.801, 7.14], [-5.279, 1.45, 7.14], [-1.32, 7.976, 7.14], [-3.959, 3.626, 7.14], [-6.599, -0.725, 7.14], [-6.599, 3.626, 7.14], [-1.32, 3.626, 7.14], [-3.959, -0.725, 7.14]]}, "structure_after_dft": {"cell_A": [[0.0, 8.701, 0.0], [-7.919, -4.351, 0.0], [0.0, 0.0, 30.676]], "symbols": ["Sn", "Sn", "S", "S", "Sn", "Sn", "S", "S", "Sn", "Sn", "S", "S", "Sn", "Sn", "S", "S", "Au", "Au", "Au", "Cu", "Cu", "Cu", "Cu", "Cu", "Cu", "Cu", "Cu", "Cu", "Au", "Au", "Au", "Cu", "Cu", "Cu", "Cu", "Cu", "Cu", "Cu", "Cu", "Cu", "Au", "Au", "Au", "Cu", "Cu", "Cu", "Cu", "Cu", "Cu", "Cu", "Cu", "Cu", "Au", "Au", "Au", "Cu", "Cu", "Cu", "Cu", "Cu", "Cu", "Cu", "Cu", "Cu", "Au", "Au", "Au", "Cu", "Cu", "Cu", "Cu", "Cu", "Cu", "Cu", "Cu", "Cu", "Au", "Au", "Au", "Cu", "Cu", "Cu", "Cu", "Cu", "Cu", "Cu", "Cu", "Cu"], "positions_A": [[-3.957, 6.281, 20.655], [-1.988, 8.497, 23.622], [-3.977, 6.764, 23.24], [-2.015, 8.915, 21.042], [-3.985, 10.639, 20.655], [-1.973, 12.802, 23.687], [-3.971, 11.114, 23.243], [-1.999, 13.244, 21.127], [-0.014, 6.205, 20.586], [1.958, 8.496, 23.627], [-0.015, 6.786, 23.157], [1.986, 8.914, 21.047], [-0.014, 10.598, 20.555], [1.944, 12.804, 23.681], [-0.014, 11.085, 23.173], [1.973, 13.249, 21.121], [-0.001, 0.083, 18.047], [-2.634, 4.433, 18.066], [-5.288, 0.082, 18.066], [-5.288, 4.453, 17.997], [-7.921, 0.096, 17.977], [-2.635, 0.101, 18.002], [-6.649, 2.235, 18.012], [-1.334, 2.251, 18.017], [-3.99, -2.106, 18.038], [-3.933, 2.245, 18.036], [-6.587, -2.1, 18.015], [-1.272, 6.586, 18.013], [-5.279, 2.9, 15.847], [0.0, 2.9, 15.847], [-2.64, -1.45, 15.847], [-2.64, 2.9, 15.857], [-5.279, -1.45, 15.857], [-7.919, 2.9, 15.857], [-3.959, 0.725, 15.857], [-6.599, 5.076, 15.857], [-1.32, 5.076, 15.857], [-1.32, 0.725, 15.857], [-3.959, 5.076, 15.857], [-6.599, 0.725, 15.857], [-2.64, 1.45, 13.674], [-5.279, -2.9, 13.674], [0.0, 5.801, 13.674], [0.0, 1.45, 13.676], [-2.64, 5.801, 13.676], [-5.279, 1.45, 13.676], [-1.32, 7.976, 13.676], [-3.959, 3.626, 13.676], [-6.599, -0.725, 13.676], [-6.599, 3.626, 13.676], [-1.32, 3.626, 13.676], [-3.959, -0.725, 13.676], [0.0, 8.701, 11.486], [-2.64, 4.351, 11.486], [-5.279, 0.0, 11.486], [-5.279, 4.351, 11.498], [0.0, 4.351, 11.498], [-2.64, 0.0, 11.498], [-6.599, 2.175, 11.498], [-1.32, 2.175, 11.498], [-3.959, -2.175, 11.498], [-3.959, 2.175, 11.498], [-6.599, -2.175, 11.498], [-1.32, 6.526, 11.498], [-5.279, 2.9, 9.346], [0.0, 2.9, 9.346], [-2.64, -1.45, 9.346], [-2.64, 2.9, 9.299], [-5.279, -1.45, 9.299], [0.0, 7.251, 9.299], [-3.959, 0.725, 9.299], [-6.599, -3.626, 9.299], [-1.32, 5.076, 9.299], [-1.32, 0.725, 9.299], [-3.959, 5.076, 9.299], [-6.599, 0.725, 9.299], [-2.64, 1.45, 7.073], [-5.279, 5.801, 7.073], [0.0, 5.801, 7.073], [0.0, 1.45, 7.165], [-2.64, 5.801, 7.165], [-5.279, 1.45, 7.165], [-1.32, 7.976, 7.165], [-3.959, 3.626, 7.165], [-6.599, -0.725, 7.165], [-6.599, 3.626, 7.165], [-1.32, 3.626, 7.165], [-3.959, -0.725, 7.165]]}}], "notes_on_the_results": {"known_limit": "For monolayer SnS on Cu₃Au(111), the barriers depend on where in the sheet its HSE06 edges are lined up. If r²SCAN+rVV10's potential is read at the face that is away from the contact, in place of the innermost atoms, the electron barrier is about 0.13 eV higher, and the hole barrier as much lower, which is 6% of the sheet's gap. Which reading is the better is untested here, so that is an uncertainty, and not a correction. Both come from the same runs of our DFT code, and differ because the contact doesn't shift the potential evenly through the sheet.", "notes": ["some of the sheet's atoms lie about a bond's length from the contact's, so mixed states may lie in its gap"]}, "run_times": ["starting structure from the learned potential PET-MAD, 2 runs (76 to 88 atoms): 54 to 97 s each on 16 vCPUs (AMD EPYC).", "r²SCAN+rVV10 relaxation in our DFT code, 2 runs (76 to 88 atoms): 514 to 1,389 s each on 16 vCPUs (AMD EPYC, Intel Xeon).", "r²SCAN+rVV10 single point in our DFT code, 2 runs (76 to 88 atoms): 167 to 180 s each on 60 vCPUs (AMD EPYC, Intel Xeon).", "r²SCAN+rVV10 single points on the whole and its two parts in our DFT code, 2 runs (76 to 88 atoms): 162 to 188 s each on 16 vCPUs (AMD EPYC)."]}